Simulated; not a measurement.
{"material": "amorphous Si₆₆Ge₃₄ oxide", "family": "silicate glasses and oxynitrides", "design": {"base": "Si", "second": "Ge", "second_percent": 34, "third": null, "third_percent": 0, "fourth": null, "fourth_percent": 0, "nitrogen": 0}, "nominal_atomic_percent": {"Ge": 11.33, "O": 66.67, "Si": 22.0}, "method": "One cell of this glass, which learned potentials quenched from the melt and DFT then relaxed. One cell's values scatter about the glass's. Springs kept the hot anions from pairing. So fast a quench leaves more disorder than a real glass has, and the composition may really crystallise or unmix. VASP then calculated the cells in r²SCAN+rVV10 at one k-point, without spin. A cell counts as relaxed if no force is over 0.15 eV/Å. A learned potential proposes how the ions follow a strain or a field, and directions in which it slides are pinned. That can leave one cell's modulus a fifth too high. The moduli are Voigt's averages, an upper bound. Neighbours are counted within 1.32 times the cation's usual distance to its three nearest anions, and their means are over the cations. The mean bond length averages each kind of bond's median. The formation energy is from the elements' crystals and molecules, whose runs had their own cutoff and k-meshes, with no correction. The electrons' responses are plain r²SCAN's. The spectrum is of independent electrons on a finer mesh, with the empty bands raised by HSE06's shift. Tauc's line is fitted where α is 30,000 to 200,000 per cm, and no gap is given where it ends well below the cells' lowest transitions. The index is at 633 nm, from ε∞ in a finite field, with that spectrum's dispersion.", "check_against_measurements": {"summary": "Against measurements on dense films and bulk glasses of oxides and oxynitrides, this method's mean error, and its root-mean-square error in a change, were: density 1% low and 5% (45 cases); Young's modulus 18% low and 21% (29 cases); index 1% high and 3% (34 cases); dielectric constant κ 3% low and 37% (76 cases); Tauc gap 13% low and 23% (31 cases, and 1 with no value). Over amorphous materials of all sorts, they were 1% high and 2% for 50 bond lengths, and 1% high and 13% for 53 coordination numbers. No formation energy or thermal conductivity was compared.", "properties": {"density": {"bar": "met", "least_change_taken_as_resolved": "12%"}, "Young's modulus": {"bar": "missed, with an error in a change of 21% (23% among films), against a bar of 11% and 64% for predicting no change", "least_change_taken_as_resolved": "26%"}, "refractive index": {"bar": "missed, with an error in a change of 4.1% among films, against a bar of 3.5% and 19% for predicting no change", "least_change_taken_as_resolved": "7%"}, "dielectric constant κ": {"bar": "missed, with an error in a change of 37% (45% among films), against a bar of 15% and 90% for predicting no change", "least_change_taken_as_resolved": "57%"}, "Tauc gap": {"bar": "missed, with an error in a change of 23%, against a bar of 9% and 39% for predicting no change", "least_change_taken_as_resolved": "26%"}, "mean bond length": {"bar": "missed, with an error in a change of 2.7% among films, against a bar of 2% and 22% for predicting no change", "least_change_taken_as_resolved": "4%"}, "mean coordination number": {"bar": "missed, with an error in a change of 13% (15% among films), against a bar of 10% and 69% for predicting no change", "least_change_taken_as_resolved": "17%"}}}, "atoms_in_the_cell": {"Ge": 11, "O": 66, "Si": 22}, "density_g_per_cm3": 2.704, "youngs_modulus_gpa": 54.869, "mean_coordination": 3.97, "mean_bond_length_angstrom": 1.664, "formation_energy_ev_per_atom": -2.528, "bulk_modulus_gpa": 29.446, "shear_modulus_gpa": 23.065, "failures": [], "structure_from_the_learned_potential": {"cubic_cell_side_angstrom": 11.582, "positions_angstrom": {"Ge": [[6.359, 10.055, 8.22], [3.407, 9.866, 6.642], [1.255, 6.684, 1.539], [6.154, 11.361, 10.85], [9.109, 0.479, 0.461], [11.06, 4.077, 8.216], [8.991, 0.08, 7.554], [1.576, 7.939, 10.123], [3.482, 5.648, 8.897], [11.573, 8.296, 3.783], [10.899, 5.458, 5.392]], "O": [[1.936, 7.319, 0.098], [5.633, 1.164, 9.926], [0.655, 0.162, 9.345], [8.66, 3.815, 11.032], [7.011, 6.074, 6.739], [3.316, 0.024, 9.386], [3.251, 10.919, 2.502], [5.878, 11.47, 3.255], [4.213, 1.883, 7.764], [3.365, 2.468, 10.145], [6.895, 4.379, 4.722], [4.264, 6.26, 4.525], [4.834, 5.335, 2.166], [11.438, 8.018, 9.836], [9.698, 10.06, 7.52], [9.77, 7.442, 7.88], [0.858, 5.015, 1.343], [2.525, 3.155, 0.866], [4.779, 3.074, 5.563], [7.424, 8.686, 8.038], [0.045, 2.7, 9.161], [3.421, 4.988, 10.537], [5.497, 2.928, 3.051], [2.023, 10.145, 7.661], [5.048, 11.237, 0.621], [11.472, 7.522, 2.214], [9.452, 10.768, 1.59], [7.275, 11.498, 7.796], [3.306, 4.396, 7.627], [1.427, 9.277, 3.769], [7.219, 4.249, 1.586], [9.509, 6.203, 10.227], [0.016, 4.294, 6.551], [5.875, 3.943, 7.757], [11.447, 7.139, 5.141], [7.2, 1.884, 4.875], [2.437, 7.048, 8.884], [2.655, 4.306, 3.249], [9.346, 1.13, 6.223], [7.222, 5.388, 9.397], [0.507, 2.747, 2.601], [7.883, 9.195, 3.248], [7.777, 6.687, 4.17], [4.015, 8.779, 3.644], [2.004, 9.606, 10.235], [9.697, 0.93, 8.867], [0.023, 5.636, 8.829], [9.33, 4.139, 8.513], [8.311, 1.847, 1.207], [7.883, 11.362, 11.013], [3.602, 8.178, 6.181], [10.574, 1.059, 11.233], [9.748, 2.432, 4.016], [10.384, 9.543, 3.785], [2.604, 6.804, 2.631], [5.029, 6.361, 8.491], [9.808, 3.889, 1.829], [9.228, 5.233, 5.783], [11.175, 4.732, 3.859], [5.044, 3.405, 0.42], [8.589, 8.562, 5.72], [5.848, 9.942, 9.887], [4.949, 10.339, 7.263], [6.037, 8.31, 5.085], [8.761, 11.573, 3.965], [3.083, 10.751, 5.167]], "Si": [[11.056, 1.226, 9.659], [8.732, 1.381, 4.742], [9.111, 10.274, 3.107], [8.878, 8.669, 7.298], [3.587, 3.549, 11.292], [4.157, 1.375, 9.291], [2.885, 9.936, 3.772], [10.563, 6.846, 9.177], [5.65, 3.975, 1.814], [4.499, 3.346, 7.141], [1.953, 10.799, 9.155], [8.499, 3.454, 1.012], [8.673, 4.865, 9.822], [6.075, 3.001, 4.572], [3.595, 5.648, 3.167], [10.665, 3.396, 3.104], [7.721, 5.58, 5.354], [4.815, 11.234, 2.202], [6.316, 5.473, 8.074], [1.645, 3.779, 2.06], [4.506, 7.838, 4.87], [7.55, 8.249, 4.518]]}}, "structure_relaxed_by_dft": {"cubic_cell_side_angstrom": 11.494, "positions_angstrom": {"Ge": [[6.29, 9.936, 8.218], [3.34, 9.684, 6.619], [1.166, 6.569, 1.518], [6.098, 11.398, 10.749], [9.045, 0.522, 0.496], [11.058, 4.078, 8.222], [8.906, 0.113, 7.578], [1.572, 7.921, 10.082], [3.445, 5.664, 8.773], [11.451, 8.195, 3.734], [10.901, 5.37, 5.372]], "O": [[1.917, 7.266, 0.138], [5.597, 1.228, 9.731], [0.632, 0.163, 9.271], [8.714, 3.764, 10.962], [7.092, 5.984, 6.725], [3.301, 0.036, 9.242], [3.248, 10.817, 2.487], [5.846, 11.336, 3.306], [4.135, 1.867, 7.549], [3.326, 2.514, 9.9], [6.823, 4.42, 4.599], [4.182, 6.087, 4.497], [4.723, 5.301, 2.079], [11.342, 8.031, 9.796], [9.635, 10.009, 7.617], [9.736, 7.378, 7.795], [0.827, 4.899, 1.229], [2.485, 3.046, 0.741], [4.697, 3.125, 5.404], [7.383, 8.575, 8.107], [0.114, 2.718, 9.189], [3.345, 4.999, 10.411], [5.484, 2.906, 2.929], [1.961, 9.977, 7.644], [5.038, 11.419, 0.651], [11.27, 7.372, 2.192], [9.341, 10.681, 1.583], [7.188, 11.389, 7.772], [3.247, 4.422, 7.492], [1.388, 9.178, 3.639], [7.145, 4.312, 1.48], [9.405, 6.202, 10.161], [0.152, 4.298, 6.578], [5.798, 3.901, 7.639], [11.359, 7.075, 5.126], [7.139, 1.921, 4.84], [2.446, 7.099, 8.799], [2.621, 4.136, 3.142], [9.256, 1.136, 6.226], [7.142, 5.248, 9.366], [0.452, 2.629, 2.473], [7.765, 9.125, 3.238], [7.933, 6.67, 4.213], [3.967, 8.62, 3.614], [2.018, 9.584, 10.244], [9.61, 1.03, 8.852], [0.081, 5.634, 8.872], [9.316, 4.146, 8.441], [8.273, 1.888, 1.282], [7.83, 11.399, 10.897], [3.518, 7.997, 6.144], [10.535, 1.076, 11.218], [9.701, 2.405, 4.02], [10.268, 9.442, 3.773], [2.447, 6.662, 2.696], [5.02, 6.334, 8.385], [9.7, 3.976, 1.922], [9.235, 4.985, 5.683], [11.281, 4.615, 3.87], [4.996, 3.395, 0.312], [8.452, 8.663, 5.749], [5.767, 9.914, 9.891], [4.898, 10.146, 7.216], [5.974, 8.088, 5.064], [8.682, 11.484, 3.969], [3.024, 10.578, 5.146]], "Si": [[10.989, 1.253, 9.642], [8.661, 1.381, 4.74], [9.001, 10.189, 3.1], [8.814, 8.631, 7.316], [3.535, 3.532, 11.103], [4.118, 1.394, 9.087], [2.859, 9.803, 3.724], [10.494, 6.835, 9.141], [5.587, 3.977, 1.704], [4.416, 3.356, 6.985], [1.93, 10.716, 9.102], [8.458, 3.491, 1.035], [8.632, 4.824, 9.76], [6.025, 3.022, 4.464], [3.5, 5.517, 3.13], [10.613, 3.354, 3.1], [7.756, 5.495, 5.315], [4.797, 11.213, 2.218], [6.294, 5.402, 8.01], [1.603, 3.65, 1.942], [4.435, 7.663, 4.838], [7.496, 8.191, 4.529]]}}, "run_times": ["melt and quench on the learned potential PET-MAD-S 1.6 (with VASP's single points, to correct its pressure), 3 runs (99 atoms): 7,002 to 11,638 s each on 4 vCPUs (AMD EPYC).", "r²SCAN+rVV10 relaxation in VASP, 6 runs (99 to 102 atoms): 489 to 2,331 s each on 16 vCPUs (AMD EPYC, Intel Xeon).", "r²SCAN response to a field in VASP, 4 runs (99 to 102 atoms): 1,386 to 2,707 s each on 16 vCPUs (AMD EPYC, Intel Xeon).", "r²SCAN response to a field in VASP (again, by damped steps, as the Born charges had missed their sum rule), 4 runs (99 to 102 atoms): 1,518 to 4,916 s each on 16 vCPUs (AMD EPYC, Intel Xeon).", "r²SCAN+rVV10 force constants in VASP, 4 runs (99 to 102 atoms): 758 to 1,797 s each on 16 vCPUs (AMD EPYC).", "r²SCAN+rVV10 elastic constants in VASP, 6 runs (99 to 102 atoms): 1,521 to 2,705 s each on 16 vCPUs (AMD EPYC, Intel Xeon).", "HSE06 levels in VASP, 4 runs (99 to 102 atoms): 212 to 267 s each on 16 vCPUs (AMD EPYC, Intel Xeon).", "r²SCAN optical spectrum in VASP, 4 runs (99 to 102 atoms): 696 to 965 s each on 16 vCPUs (AMD EPYC, Intel Xeon).", "melt and quench on the learned potential PET-MAD-S 1.6, 3 runs (99 to 102 atoms): 4,370 to 5,298 s each on 4 vCPUs (Intel Xeon)."]}